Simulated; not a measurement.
{"formula": "Y2CuAg", "space_group": "Amm2", "property": "relaxed structure and formation energy", "method": {"name": "r²SCAN", "program": "dft", "known_error": "On alloys and other crystals with few anions or none in our tests, it missed measured formation enthalpies by 0.05 eV per atom and volumes by 1.5% on average. Its competing phases and elements may have used any of our builds. Put on one zero, their energies agreed within 0.13 meV per atom in nine of ten, but about one magnetic run in fifty ended in another state."}, "notes": ["A learned potential took the relaxation's first steps, and DFT finished it. No distortion of lower symmetry was looked for, except any that an order of spins or orbitals brings, so the crystal may be unstable against one.", "The hull is built from a list of measured and predicted phases of these elements, in the same method. Most of those were relaxed by a learned potential and then loosely by DFT, which in a few left the potential's cell as it was.", "In our tests the cohesive energies of 22 transition metals missed by 0.4 eV per atom on average, and a compound carries its elements' errors in proportion.", "The states at the Fermi level are averaged over about 0.1 eV.", "A label such as Y1 counts that element's sites, in the structure's order.", "The formation energy is relative to hcp Y (ferromagnetic in r²SCAN, unlike the real metal; the moments lower that metal by about 40 meV per Y atom), fcc Cu and fcc Ag."], "caution": "Some of these results are doubtful; see the notes after them.", "structure": {"cell": {"a": 4.637, "b": 3.761, "c": 10.64}, "sites": [["Y", "2a", 0, 0, 0], ["Y", "2b", 0.5, 0, 0.28], ["Cu", "2a", 0, 0, 0.7165], ["Ag", "2b", 0.5, 0, 0.5647]], "relaxed_in": "r²SCAN", "before_relaxation": {"source": "a calculated one from the Alexandria database", "space_group": "Amm2", "cell": {"a": 4.65, "b": 3.775, "c": 10.737}, "sites": [["Y", "2a", 0, 0, 0], ["Y", "2b", 0.5, 0, 0.2831], ["Cu", "2a", 0, 0, 0.719], ["Ag", "2b", 0.5, 0, 0.5662]]}}, "values": {"formation_energy_eV_per_atom": -0.243, "energy_above_hull_meV_per_atom": 40, "cohesive_energy_eV_per_atom": 3.99, "band_gap_eV": 0.0, "states_at_fermi_level_per_eV_per_atom": 0.86, "unenhanced_sommerfeld_coefficient_mJ_per_K2_per_mol_of_atoms": 2.03, "density_g_per_cm3": 6.25, "volume_Å3_per_atom": 23.19, "magnetic_order": "none", "dimensions_of_bonding": 3, "is_polar": true, "nearest_neighbours_Å": {"Cu–Ag": 2.83, "Y–Ag": 2.96, "Y–Cu": 2.97}, "neighbours": {"Y1": "3 Cu (2 at 2.97 and 1 at 3.02 Å), 4 Ag at 3.06 Å and 8 Y (2 at 3.76, 2 at 3.77 and 4 at 3.79 Å)", "Y2": "3 Ag (2 at 2.96 and 1 at 3.03 Å), 4 Cu at 3.06 Å and 8 Y (2 at 3.76, 2 at 3.77 and 4 at 3.79 Å)", "Cu": "2 Ag at 2.83 Å and 7 Y (2 at 2.97, 1 at 3.02 and 4 at 3.06 Å)", "Ag": "2 Cu at 2.83 Å and 7 Y (2 at 2.96, 1 at 3.03 and 4 at 3.06 Å)"}, "shortest_distances_of_other_pairs_Å": {"Cu–Cu": 3.76, "Ag–Ag": 3.76}, "lowest_mixture_of_other_formulas": [{"formula": "YAg", "space_group": "Pm-3m", "share_of_atoms": 0.5, "formation_energy_eV_per_atom": -0.323, "structure_is_from": "the Materials Project"}, {"formula": "YCu", "space_group": "Pnma", "share_of_atoms": 0.5, "formation_energy_eV_per_atom": -0.242, "structure_is_from": "the Materials Project"}], "energy_above_that_mixture_meV_per_atom": 40}, "notes_on_the_results": {"notes": ["Another structure of this formula, one built by analogy with a form of Tb₂CuAg, in space group P4/mmm, lies 28 meV per atom below the crystal. That structure has a formation energy of −0.271 eV per atom and 22.3 Å³ per atom, and is listed with 4 atoms in its primitive cell. On its own mesh of k-points, that structure's gap is zero in r²SCAN.", "No lower state came from starting with parallel or opposed spins. The first, coarse run had moments, which died in the relaxation."]}, "run_times": {"relaxation_and_ground_state": ["The learned potential PET-MAD, first guess at the structure, which DFT may not use (4 atoms): 9 s on 4 vCPUs (AMD EPYC).", "r²SCAN single point, 11 runs: from 6 s (4 atoms, 420 k-points, light settings) to 2.0 min (8 atoms, 192 k-points, spin-polarised, light settings) on 4 vCPUs (Intel Xeon), summing to 6.9 min.", "r²SCAN relaxation, 3 runs (4 atoms): from 18 s (420 k-points, spin-polarised, 6 steps) to 29 s (2,240 k-points, 6 steps) on 16 vCPUs (Intel Xeon), summing to 68 s.", "r²SCAN single point with band energies (4 atoms, 480 k-points, bands at 396 k-points): 20 s on 4 vCPUs (Intel Xeon).", "Together these used 48 vCPU-minutes."]}}